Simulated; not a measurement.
{"formula": "SrSn3Te4", "space_group": "P4/mmm", "property": "electronic permittivity and Born charges", "method": {"name": "HSE06 perturbation theory, with the ions held, on the structure from r²SCAN+rVV10", "program": "dft", "known_error": "In our tests of HSE06 on 19 crystals without moments, the electronic permittivity was typically 2% from the measured one, and at worst 35% too low."}, "notes": ["The indices and the reflectance, at normal incidence, hold well below the gap and above the vibrations, and the polarisability is by Clausius and Mossotti's relation. A single permittivity is a mean over directions, and the single index and the reflectance follow from the mean electronic permittivity. The principal indices are listed lowest first, and the birefringence is their spread.", "Tensors have x along a and y in the plane of a and b, and a Born tensor is that of the atom at its site's listed position, with a row for each direction of the field. An element's sites are numbered in the structure's order.", "The remaining notes are on the crystal's structure and ground state.", "The ground state's two gaps alone don't show whether spin–orbit coupling has inverted the bands.", "With spin–orbit coupling a gap in r²SCAN+rVV10 is usually too narrow, unless the bands are inverted, so it needn't be nearer the real one than the gap without."], "caution": "Some of these results are doubtful; see the notes after them.", "structure": {"cell": {"a": 4.54, "c": 12.906}, "sites": [["Sr", "1a", 0, 0, 0], ["Sn", "1b", 0, 0, 0.5], ["Sn", "2h", 0.5, 0.5, 0.2534], ["Te", "1c", 0.5, 0.5, 0], ["Te", "1d", 0.5, 0.5, 0.5], ["Te", "2g", 0, 0, 0.2566]], "relaxed_in": "r²SCAN+rVV10", "starting_structure": "a calculated one, made by putting other elements into a structure from the Materials Project or the Crystallography Open Database and relaxing it with the learned potential PET-OMat"}, "values": {"electronic_permittivity": 25.9, "refractive_index": 5.09, "principal_refractive_indices": [4.463, 5.38, 5.38], "birefringence": 0.917, "reflectance_below_the_gap": 0.451, "electronic_polarisability_Å3_per_formula_unit": 56.7, "electronic_permittivity_tensor": [[28.9, 0, 0], [0, 28.9, 0], [0, 0, 19.9]], "born_charges_e": [{"site": "Sr", "mean": 2.09, "tensor": [[1.92, 0, 0], [0, 1.92, 0], [0, 0, 2.41]]}, {"site": "Sn1", "mean": 5.75, "tensor": [[6.78, 0, 0], [0, 6.78, 0], [0, 0, 3.68]]}, {"site": "Sn2", "mean": 6.9, "tensor": [[7.13, 0, 0], [0, 7.13, 0], [0, 0, 6.43]]}, {"site": "Te1", "mean": -3.52, "tensor": [[-2.13, 0, 0], [0, -2.13, 0], [0, 0, -6.3]]}, {"site": "Te2", "mean": -6.42, "tensor": [[-6.78, 0, 0], [0, -6.78, 0], [0, 0, -5.7]]}, {"site": "Te3", "mean": -5.84, "tensor": [[-7.03, 0, 0], [0, -7.03, 0], [0, 0, -3.48]]}]}, "ground_state": {"method": "r²SCAN+rVV10", "program": "dft", "energy_above_hull_meV_per_atom": 28, "magnetic_order": "none"}, "notes_on_the_results": {"notes": ["The DFT code puts the error of ε∞ from its k-points at 1.2, or 4.6% of its mean, which is within the 5% that we allow.", "Where the gap without exact exchange is narrow or closed, as it is here, HSE06's electronic permittivity can be far off.", "Spin–orbit coupling more than halves the gap in r²SCAN+rVV10, so these values, which leave it out, may be far off.", "The structure's stability wasn't tested in HSE06. In r²SCAN+rVV10 a vibration at Γ is imaginary, at 49i cm⁻¹.", "The remaining notes are on the crystal's structure and ground state.", "In r²SCAN+rVV10, a gap as narrow as this crystal's is often half the real one, or less."]}, "run_times": {"this_property": ["HSE06 single point (8 atoms, 32 k-points): 8 s on 16 vCPUs (AMD EPYC).", "HSE06 DFPT permittivity and Born charges with their ground state (8 atoms, 32 k-points, 1,176-point k-mesh for the field's response in a reduced basis, 9-point k-mesh for the exact exchange in that response): 27 min on 32 vCPUs (Intel Xeon).", "Together these used 15 vCPU-hours."]}}